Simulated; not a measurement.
{"material": "amorphous Si₇₅Al₂₅ oxynitride with 49% N", "family": "silicate glasses and oxynitrides", "design": {"base": "Si", "second": "Al", "second_percent": 25, "third": null, "third_percent": 0, "fourth": null, "fourth_percent": 0, "nitrogen": 49}, "nominal_atomic_percent": {"Al": 9.98, "N": 29.45, "O": 30.65, "Si": 29.93}, "method": "One cell of this glass, which learned potentials quenched from the melt and DFT then relaxed. One cell's values scatter about the glass's. Springs kept the hot anions from pairing. So fast a quench leaves more disorder than a real glass has, and the composition may really crystallise or unmix. VASP then calculated the cells in r²SCAN+rVV10 at one k-point, without spin. A learned potential proposes how the ions follow a strain or a field, and directions in which it slides are pinned. That can leave one cell's modulus a fifth too high. The moduli are Voigt's averages, an upper bound. Neighbours are counted within 1.32 times the cation's usual distance to its three nearest anions, and their means are over the cations. The mean bond length averages each kind of bond's median. The formation energy is from the elements' crystals and molecules, with no correction. The electrons' responses are plain r²SCAN's. The spectrum is of independent electrons on a finer mesh, with the empty bands raised by HSE06's shift. Tauc's line is fitted where α is 30,000 to 200,000 per cm, and no gap is given where it ends well below the cells' lowest transitions. The index is at 633 nm, from ε∞ in a finite field, with that spectrum's dispersion.", "check_against_measurements": {"summary": "Against measurements on dense films and bulk glasses of oxides and oxynitrides, this method's mean error, and its root-mean-square error in a change, were: density 1% low and 5% (45 cases); Young's modulus 18% low and 21% (29 cases); index 1% high and 3% (34 cases); dielectric constant κ 3% low and 37% (76 cases); Tauc gap 13% low and 23% (31 cases, and 1 with no value). Over amorphous materials of all sorts, they were 1% high and 2% for 50 bond lengths, and 1% high and 13% for 53 coordination numbers. No formation energy or thermal conductivity was compared.", "properties": {"density": {"bar": "met", "least_change_taken_as_resolved": "12%"}, "Young's modulus": {"bar": "missed, with an error in a change of 21% (23% among films), against a bar of 11% and 64% for predicting no change", "least_change_taken_as_resolved": "26%"}, "refractive index": {"bar": "missed, with an error in a change of 4.1% among films, against a bar of 3.5% and 19% for predicting no change", "least_change_taken_as_resolved": "7%"}, "dielectric constant κ": {"bar": "missed, with an error in a change of 37% (45% among films), against a bar of 15% and 90% for predicting no change", "least_change_taken_as_resolved": "45%"}, "Tauc gap": {"bar": "missed, with an error in a change of 23%, against a bar of 9% and 39% for predicting no change", "least_change_taken_as_resolved": "26%"}, "mean bond length": {"bar": "missed, with an error in a change of 2.7% among films, against a bar of 2% and 22% for predicting no change", "least_change_taken_as_resolved": "4%"}, "mean coordination number": {"bar": "missed, with an error in a change of 13% (15% among films), against a bar of 10% and 69% for predicting no change", "least_change_taken_as_resolved": "17%"}}}, "atoms_in_the_cell": {"Al": 10, "N": 30, "O": 32, "Si": 31}, "density_g_per_cm3": 2.817, "youngs_modulus_gpa": 155.795, "mean_coordination": 4.024, "mean_bond_length_angstrom": 1.724, "formation_energy_ev_per_atom": -2.008, "static_dielectric_constant": 6.78, "refractive_index": 1.782, "tauc_gap_ev": 5.489, "bulk_modulus_gpa": 109.15, "shear_modulus_gpa": 61.72, "electronic_dielectric_constant": 3.111, "hse06_gap_between_levels_at_gamma_ev": 4.797, "failures": [], "structure_from_the_learned_potential": {"cubic_cell_side_angstrom": 10.714, "positions_angstrom": {"Al": [[5.821, 6.219, 3.368], [8.667, 10.203, 1.584], [7.108, 3.651, 4.715], [3.513, 7.788, 7.356], [3.105, 2.455, 0.631], [0.596, 6.732, 0.223], [7.079, 6.693, 6.016], [3.232, 5.38, 1.621], [5.942, 3.477, 7.897], [10.228, 10.236, 3.674]], "N": [[6.796, 3.547, 1.411], [6.093, 1.954, 3.193], [8.351, 7.859, 5.17], [1.538, 4.615, 7.261], [6.116, 10.047, 4.815], [0.466, 6.726, 9.075], [8.376, 1.271, 1.253], [10.133, 6.681, 3.801], [7.935, 2.813, 9.828], [8.461, 9.96, 3.355], [7.242, 3.372, 6.597], [3.547, 8.672, 4.334], [10.16, 3.181, 5.888], [2.121, 8.765, 7.917], [2.122, 10.403, 2.171], [0.133, 7.113, 6.634], [8.467, 2.81, 3.737], [1.484, 2.319, 1.552], [6.394, 10.553, 9.867], [0.142, 1.252, 3.805], [7.477, 6.6, 2.576], [5.85, 4.583, 9.407], [0.261, 4.018, 3.37], [5.687, 7.171, 4.903], [1.68, 8.161, 0.628], [8.071, 5.283, 5.163], [10.512, 10.304, 1.628], [1.282, 5.361, 1.509], [1.562, 10.638, 10.018], [3.947, 3.724, 1.682]], "O": [[7.768, 5.688, 0.023], [4.159, 8.781, 1.76], [8.504, 0.664, 8.39], [3.773, 0.266, 8.502], [4.06, 6.257, 3.029], [3.771, 6.492, 0.387], [9.517, 4.914, 7.7], [5.906, 7.565, 9.67], [10.258, 9.4, 8.063], [1.835, 6.448, 3.945], [7.761, 8.564, 0.485], [4.352, 1.295, 0.218], [0.737, 1.853, 7.921], [3.801, 8.964, 9.936], [9.873, 3.656, 0.875], [8.492, 10.211, 6.147], [2.178, 2.297, 5.924], [4.82, 8.762, 6.835], [7.808, 8.832, 8.423], [3.523, 4.386, 5.301], [4.805, 1.808, 5.461], [10.368, 1.58, 10.152], [2.246, 2.646, 9.813], [5.807, 4.439, 3.698], [0.178, 9.133, 4.821], [4.039, 6.167, 8.105], [3.112, 6.635, 6.017], [9.774, 7.032, 0.999], [5.834, 1.818, 8.638], [6.62, 6.281, 7.575], [4.105, 0.349, 3.448], [4.178, 3.6, 7.346]], "Si": [[5.638, 6.166, 8.826], [8.198, 6.89, 1.031], [3.286, 6.978, 4.346], [0.936, 2.988, 6.779], [5.411, 3.402, 2.391], [10.234, 7.73, 5.188], [8.784, 9.933, 7.709], [1.202, 9.767, 0.821], [3.199, 5.09, 6.83], [3.382, 8.045, 0.509], [2.719, 9.849, 9.056], [8.481, 6.487, 3.949], [5.063, 8.733, 5.231], [0.641, 5.664, 3.225], [7.794, 9.546, 4.805], [3.441, 9.695, 2.924], [7.606, 2.273, 2.38], [10.111, 2.755, 4.204], [6.88, 8.888, 9.761], [9.203, 2.333, 0.181], [8.784, 4.128, 6.464], [0.579, 3.734, 1.708], [7.314, 1.284, 9.256], [1.117, 1.547, 9.48], [4.907, 0.692, 9.581], [5.395, 0.819, 4.249], [0.556, 8.118, 7.998], [0.997, 0.966, 2.381], [7.046, 4.193, 10.559], [3.677, 2.86, 5.881], [0.239, 5.725, 7.698]]}}, "structure_relaxed_by_dft": {"cubic_cell_side_angstrom": 10.69, "positions_angstrom": {"Al": [[5.813, 6.181, 3.354], [8.644, 10.164, 1.562], [7.095, 3.638, 4.722], [3.517, 7.772, 7.359], [3.095, 2.454, 0.613], [0.603, 6.729, 0.228], [7.052, 6.665, 6.006], [3.233, 5.373, 1.603], [5.923, 3.479, 7.891], [10.203, 10.214, 3.651]], "N": [[6.784, 3.542, 1.402], [6.05, 1.891, 3.11], [8.324, 7.834, 5.159], [1.518, 4.597, 7.25], [6.103, 10.015, 4.791], [0.474, 6.714, 9.061], [8.345, 1.256, 1.212], [10.124, 6.674, 3.789], [7.925, 2.83, 9.787], [8.438, 9.929, 3.335], [7.218, 3.363, 6.595], [3.532, 8.63, 4.322], [10.128, 3.174, 5.879], [2.115, 8.756, 7.884], [2.134, 10.394, 2.154], [0.126, 7.096, 6.623], [8.424, 2.773, 3.732], [1.485, 2.324, 1.546], [6.371, 10.528, 9.831], [0.136, 1.254, 3.79], [7.465, 6.577, 2.571], [5.813, 4.569, 9.412], [0.242, 4.011, 3.364], [5.641, 7.127, 4.895], [1.698, 8.147, 0.638], [8.061, 5.261, 5.149], [10.493, 10.27, 1.635], [1.283, 5.352, 1.5], [1.562, 10.619, 9.992], [3.935, 3.716, 1.668]], "O": [[7.756, 5.69, 0.012], [4.175, 8.792, 1.753], [8.484, 0.666, 8.382], [3.759, 0.282, 8.452], [4.063, 6.235, 3.0], [3.785, 6.486, 0.375], [9.48, 4.905, 7.707], [5.893, 7.547, 9.661], [10.24, 9.388, 8.056], [1.855, 6.392, 3.956], [7.757, 8.56, 0.485], [4.325, 1.28, 0.215], [0.743, 1.826, 7.882], [3.805, 8.957, 9.895], [9.841, 3.655, 0.879], [8.476, 10.192, 6.13], [2.183, 2.304, 5.888], [4.822, 8.744, 6.826], [7.791, 8.806, 8.399], [3.523, 4.401, 5.294], [4.836, 1.845, 5.444], [10.351, 1.589, 10.12], [2.236, 2.663, 9.776], [5.794, 4.397, 3.7], [0.185, 9.12, 4.806], [4.011, 6.151, 8.115], [3.095, 6.623, 6.033], [9.761, 7.034, 1.004], [5.816, 1.825, 8.629], [6.577, 6.249, 7.559], [4.035, 0.348, 3.538], [4.16, 3.598, 7.34]], "Si": [[5.609, 6.144, 8.829], [8.185, 6.881, 1.033], [3.313, 6.925, 4.356], [0.935, 2.974, 6.753], [5.395, 3.374, 2.372], [10.217, 7.719, 5.177], [8.766, 9.917, 7.693], [1.205, 9.751, 0.82], [3.178, 5.083, 6.846], [3.398, 8.043, 0.506], [2.709, 9.837, 9.016], [8.476, 6.461, 3.94], [5.044, 8.709, 5.218], [0.649, 5.648, 3.222], [7.781, 9.52, 4.788], [3.427, 9.674, 2.933], [7.582, 2.243, 2.358], [10.069, 2.741, 4.196], [6.861, 8.869, 9.736], [9.182, 2.335, 0.167], [8.759, 4.117, 6.469], [0.574, 3.73, 1.704], [7.297, 1.292, 9.249], [1.118, 1.543, 9.445], [4.888, 0.689, 9.546], [5.383, 0.814, 4.241], [0.558, 8.104, 7.979], [1.004, 0.974, 2.378], [7.036, 4.19, 10.532], [3.684, 2.869, 5.862], [0.225, 5.713, 7.693]]}}, "run_times": ["melt and quench on the learned potential PET-MAD-S 1.6 (with VASP's single points, to correct its pressure), 6 runs (98 to 103 atoms): 5,705 to 6,032 s each on 4 vCPUs (AMD EPYC).", "r²SCAN+rVV10 relaxation in VASP, 6 runs (98 to 103 atoms): 199 to 409 s each on 16 vCPUs (AMD EPYC, Intel Xeon).", "r²SCAN response to a field in VASP, 4 runs (100 to 103 atoms): 661 to 1,029 s each on 16 vCPUs (AMD EPYC).", "r²SCAN+rVV10 force constants in VASP, 4 runs (100 to 103 atoms): 535 to 677 s each on 16 vCPUs (AMD EPYC).", "r²SCAN+rVV10 elastic constants in VASP, 6 runs (98 to 103 atoms): 581 to 805 s each on 16 vCPUs (AMD EPYC).", "HSE06 levels in VASP, 4 runs (100 to 103 atoms): 94 to 115 s each on 16 vCPUs (AMD EPYC, Intel Xeon).", "r²SCAN optical spectrum in VASP, 4 runs (100 to 103 atoms): 348 to 487 s each on 16 vCPUs (AMD EPYC, Intel Xeon)."]}